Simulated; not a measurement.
{"material": "amorphous P₀.₇Al₀.₃O₂.₂ on GaSb", "family": "amorphous insulators on silicon, germanium and other cubic channels", "design": {"channel": "GaSb", "host": "P", "guest": "Al", "share": 0.3, "nitrogen": 0}, "what": "one periodic stack of amorphous P₀.₇Al₀.₃O₂.₂ and GaSb(001), with two interfaces", "formula": "Al16Ga48O131P38Sb40", "method": "A stack is periodic, with two abrupt interfaces on GaSb(001), and has no native oxide, interlayer, hydrogen or fixed charge. Both of the channel's faces end in Ga. The insulator has just enough extra anions to take the electrons of the faces' cut bonds. The insulator was melted and quenched between the faces by the learned potential PET-MAD, with every mass set to 25 u, under restraints that keep the channel whole, its back bonds free of anions, the anions apart and the film unpolarised. Then r²SCAN relaxed it for up to about eight steps at one k-point, with the channel's inner planes held, and lined up the two sides by the potentials at their atoms. The insulator's edges are medians over 6 cells of the glass alone, which PET-MAD quenched and r²SCAN relaxed. They are from PBE0 with 1/ε∞ of exact exchange, in one snapshot of PET-MAD's zero-point and 300 K vibrations. The channel's edges are HSE06's at r²SCAN's lattice, with the valence edge raised as spin–orbit coupling raises r²SCAN's. The code is our DFT code, but for the channel's lattice and spin–orbit shift and the glass's ε∞, which are VASP's.", "check_against_measurements": {"summary": "This method failed its check, against internal photoemission from one group on 12 channels and photoemission from seven groups on silicon. Between channels, a change in the insulator's conduction edge over the channel's valence edge was 0.68 eV off (root mean square), where 0.5 was allowed and predicting no change gives 0.70. A change of insulator was 0.69 eV off for electrons, against 0.64, and 0.87 for holes, against 0.92. Without silica, both were about twice as far off as predicting no change. Against internal photoemission, the conduction edges of insulators other than silica lay 0.5 eV too low on silicon, on average, and 0.5 eV too high on germanium. Barriers for holes were 0.7 eV too high on average, and Al₂O₃'s and HfO₂'s on silicon 0.9 to 2.3 eV too high. Nine of the alloy channels weren't compared, SiGe among them. The channel's gap, which the barrier for electrons subtracts, is unchecked, as are the density, the permittivity and the bonds.", "properties": {}}, "caveats": ["The potential feels no long-range field, and it sets where the ions near the interface end up, and so the interface's dipole. Melting eight pairs again in r²SCAN moved their mean barriers by up to 0.7 eV, and the standard errors leave that out.", "A stack has a gap if r²SCAN gives it over 0.3 eV at its one k-point. The others are averaged in, and the mean is unsound if they are the majority.", "By our own rule, a cell is partly crystallised if its cations' strongest Bragg peak is over half a perfect crystal's. Glassy ones have 0.15 to 0.4 of it, and some lie between.", "The hybrid's gaps of these glasses can miss those of real films by about 2 eV either way. Silica's is 9.9 eV against a measured 8.9 (Afanas'ev and Stesmans, 2000)."], "this_stack": {"electron_barrier_ev": 3.087, "hole_barrier_ev": 5.54, "r2scan_gap_at_one_k_point_ev": 0.16}, "mean_of_all_stacks": {"electron_barrier_ev": 4.07, "hole_barrier_ev": 4.557, "percent_with_a_gap": 50.0}, "partly_crystallised": false, "strongest_bragg_peak_of_the_cations": 0.186, "mean_atom_of_the_channel_faces": {"bonds_to_insulator_anions": 2.188, "bonds_to_insulator_cations": 0.0, "bonds_along_the_face": 0.0, "share_with_under_four_bonds": 0.125}, "largest_force_left_ev_angstrom": 0.104, "quench_ps": 13.8, "structure_from_learned_potential": {"lattice_angstrom": [[12.272, 0.0, 0.0], [0.0, 12.272, 0.0], [0.0, 0.0, 37.435]], "sites_fractional": [["Ga", 0.9632, 0.9772, 0.3987], ["Ga", 0.2348, 0.2283, 0.3943], ["Ga", 0.945, 0.4787, 0.3996], ["Ga", 0.2399, 0.7725, 0.4264], ["Ga", 0.4893, 0.9008, 0.4254], ["Ga", 0.7143, 0.255, 0.4109], ["Ga", 0.4534, 0.5039, 0.4083], ["Ga", 0.8476, 0.756, 0.4246], ["Sb", 0.1275, 0.3893, 0.3643], ["Sb", 0.391, 0.104, 0.3716], ["Sb", 0.128, 0.8694, 0.3703], ["Sb", 0.3584, 0.6482, 0.3675], ["Sb", 0.6016, 0.3826, 0.3686], ["Sb", 0.8619, 0.1431, 0.37], ["Sb", 0.6337, 0.8594, 0.3723], ["Sb", 0.8628, 0.6426, 0.3647], ["Ga", 0.0027, 0.254, 0.3279], ["Ga", 0.2522, 0.002, 0.3293], ["Ga", 0.0051, 0.7537, 0.3267], ["Ga", 0.2602, 0.5077, 0.3261], ["Ga", 0.4901, 0.2417, 0.3284], ["Ga", 0.7413, 0.0001, 0.331], ["Ga", 0.5037, 0.7536, 0.3292], ["Ga", 0.7385, 0.4963, 0.328], ["Sb", 0.125, 0.125, 0.2868], ["Sb", 0.375, 0.375, 0.2868], ["Sb", 0.125, 0.625, 0.2868], ["Sb", 0.375, 0.875, 0.2868], ["Sb", 0.625, 0.125, 0.2868], ["Sb", 0.875, 0.375, 0.2868], ["Sb", 0.625, 0.625, 0.2868], ["Sb", 0.875, 0.875, 0.2868], ["Ga", 0.0, 0.0, 0.2459], ["Ga", 0.25, 0.25, 0.2459], ["Ga", 0.0, 0.5, 0.2459], ["Ga", 0.25, 0.75, 0.2459], ["Ga", 0.5, 0.0, 0.2459], ["Ga", 0.75, 0.25, 0.2459], ["Ga", 0.5, 0.5, 0.2459], ["Ga", 0.75, 0.75, 0.2459], ["Sb", 0.125, 0.375, 0.2049], ["Sb", 0.375, 0.125, 0.2049], ["Sb", 0.125, 0.875, 0.2049], ["Sb", 0.375, 0.625, 0.2049], ["Sb", 0.625, 0.375, 0.2049], ["Sb", 0.875, 0.125, 0.2049], ["Sb", 0.625, 0.875, 0.2049], ["Sb", 0.875, 0.625, 0.2049], ["Ga", 0.0, 0.25, 0.1639], ["Ga", 0.25, 0.0, 0.1639], ["Ga", 0.0, 0.75, 0.1639], ["Ga", 0.25, 0.5, 0.1639], ["Ga", 0.5, 0.25, 0.1639], ["Ga", 0.75, 0.0, 0.1639], ["Ga", 0.5, 0.75, 0.1639], ["Ga", 0.75, 0.5, 0.1639], ["Sb", 0.125, 0.125, 0.1229], ["Sb", 0.375, 0.375, 0.1229], ["Sb", 0.125, 0.625, 0.1229], ["Sb", 0.375, 0.875, 0.1229], ["Sb", 0.625, 0.125, 0.1229], ["Sb", 0.875, 0.375, 0.1229], ["Sb", 0.625, 0.625, 0.1229], ["Sb", 0.875, 0.875, 0.1229], ["Ga", 0.0009, 0.0007, 0.0813], ["Ga", 0.2646, 0.2388, 0.0798], ["Ga", 0.0063, 0.4917, 0.082], ["Ga", 0.2545, 0.7441, 0.0807], ["Ga", 0.5029, 0.0007, 0.0791], ["Ga", 0.7472, 0.2526, 0.0841], ["Ga", 0.5017, 0.4984, 0.0801], ["Ga", 0.7499, 0.7461, 0.0805], ["Sb", 0.1592, 0.3958, 0.0444], ["Sb", 0.3696, 0.1044, 0.035], ["Sb", 0.119, 0.8584, 0.0412], ["Sb", 0.3864, 0.629, 0.0366], ["Sb", 0.6321, 0.3712, 0.0406], ["Sb", 0.8898, 0.152, 0.0444], ["Sb", 0.6443, 0.8846, 0.0395], ["Sb", 0.882, 0.6168, 0.0417], ["Ga", 0.0356, 0.2764, 0.0054], ["Ga", 0.2282, 0.8937, 0.982], ["Ga", 0.0531, 0.6857, 0.0002], ["Ga", 0.2671, 0.5419, 0.983], ["Ga", 0.5299, 0.2164, 0.0041], ["Ga", 0.8244, 0.0012, 0.0014], ["Ga", 0.478, 0.7981, 0.9999], ["Ga", 0.7606, 0.494, 0.999], ["O", 0.5472, 0.997, 0.6383], ["O", 0.7909, 0.9277, 0.8876], ["O", 0.1627, 0.7625, 0.9614], ["P", 0.641, 0.7536, 0.4771], ["P", 0.7409, 0.9219, 0.5312], ["O", 0.639, 0.98, 0.543], ["O", 0.1625, 0.9033, 0.6988], ["P", 0.0643, 0.1348, 0.573], ["P", 0.8491, 0.2088, 0.7972], ["O", 0.3243, 0.3112, 0.5299], ["O", 0.6434, 0.1994, 0.565], ["P", 0.2625, 0.3739, 0.776], ["Al", 0.0317, 0.3766, 0.4662], ["P", 0.4643, 0.2367, 0.7763], ["O", 0.001, 0.0749, 0.7305], ["O", 0.0628, 0.6795, 0.5098], ["P", 0.0387, 0.9662, 0.6275], ["O", 0.1585, 0.5722, 0.6245], ["O", 0.5151, 0.1984, 0.8784], ["O", 0.4841, 0.4117, 0.7061], ["O", 0.2458, 0.6306, 0.4451], ["O", 0.8164, 0.9967, 0.5097], ["Al", 0.5719, 0.1072, 0.537], ["P", 0.2674, 0.2063, 0.6578], ["P", 0.3914, 0.3373, 0.9443], ["P", 0.1855, 0.5852, 0.6671], ["P", 0.1185, 0.4971, 0.5931], ["O", 0.4331, 0.1116, 0.5359], ["P", 0.683, 0.4488, 0.837], ["O", 0.6097, 0.8281, 0.6739], ["O", 0.4476, 0.8071, 0.6324], ["O", 0.0907, 0.1467, 0.9878], ["O", 0.6402, 0.1494, 0.9763], ["P", 0.6522, 0.0555, 0.9489], ["O", 0.2261, 0.2678, 0.7522], ["O", 0.9871, 0.2131, 0.5916], ["O", 0.7012, 0.8256, 0.5045], ["P", 0.6607, 0.6036, 0.8736], ["O", 0.0977, 0.6424, 0.9116], ["O", 0.1737, 0.1615, 0.6806], ["O", 0.5875, 0.5474, 0.8445], ["P", 0.2091, 0.7062, 0.9266], ["O", 0.9504, 0.5103, 0.9176], ["P", 0.737, 0.0485, 0.6965], ["O", 0.0391, 0.0596, 0.4721], ["Al", 0.4871, 0.0778, 0.6745], ["O", 0.4361, 0.2107, 0.468], ["O", 0.5175, 0.1894, 0.8082], ["P", 0.4974, 0.8901, 0.6548], ["P", 0.1209, 0.8153, 0.6744], ["P", 0.8051, 0.4277, 0.4638], ["O", 0.2487, 0.7786, 0.8988], ["P", 0.6801, 0.2884, 0.59], ["O", 0.6144, 0.1437, 0.4929], ["O", 0.0204, 0.0214, 0.6627], ["O", 0.6756, 0.3379, 0.6999], ["O", 0.4681, 0.4495, 0.6339], ["O", 0.8, 0.8602, 0.5594], ["O", 0.1185, 0.8654, 0.635], ["O", 0.2056, 0.4172, 0.5824], ["O", 0.3923, 0.337, 0.7847], ["P", 0.4705, 0.404, 0.5963], ["O", 0.409, 0.2973, 0.5939], ["P", 0.7273, 0.8348, 0.6616], ["O", 0.3382, 0.4487, 0.4381], ["P", 0.126, 0.1511, 0.4697], ["O", 0.673, 0.2541, 0.629], ["Al", 0.118, 0.0465, 0.7014], ["O", 0.9533, 0.6748, 0.9601], ["O", 0.7307, 0.2048, 0.8065], ["P", 0.9172, 0.397, 0.9377], ["O", 0.6618, 0.5849, 0.9738], ["P", 0.7715, 0.0515, 0.8831], ["P", 0.896, 0.094, 0.7489], ["O", 0.0091, 0.4445, 0.5996], ["O", 0.3019, 0.5471, 0.6717], ["O", 0.515, 0.2199, 0.6852], ["O", 0.2094, 0.0633, 0.7416], ["O", 0.7928, 0.3329, 0.5805], ["O", 0.9077, 0.3156, 0.9071], ["O", 0.125, 0.5568, 0.9951], ["P", 0.5572, 0.3121, 0.7074], ["P", 0.0524, 0.0573, 0.9617], ["P", 0.0662, 0.7026, 0.5526], ["O", 0.7714, 0.9547, 0.6705], ["O", 0.4403, 0.9406, 0.6876], ["O", 0.5956, 0.3875, 0.5852], ["P", 0.4108, 0.2512, 0.8886], ["O", 0.6401, 0.3434, 0.8521], ["P", 0.0362, 0.768, 0.4802], ["O", 0.4271, 0.484, 0.5684], ["Al", 0.6228, 0.1992, 0.8419], ["O", 0.3481, 0.8674, 0.423], ["Al", 0.9181, 0.3329, 0.6069], ["O", 0.5967, 0.1747, 0.4267], ["O", 0.8661, 0.9013, 0.424], ["O", 0.8027, 0.0211, 0.7328], ["O", 0.8098, 0.4221, 0.9565], ["O", 0.9076, 0.4242, 0.4871], ["O", 0.1071, 0.5795, 0.5615], ["O", 0.2247, 0.2291, 0.6204], ["O", 0.8565, 0.2163, 0.7521], ["O", 0.0745, 0.2551, 0.4852], ["O", 0.372, 0.8833, 0.9828], ["O", 0.725, 0.7446, 0.9362], ["O", 0.6011, 0.6017, 0.91], ["P", 0.254, 0.1482, 0.7652], ["O", 0.679, 0.0725, 0.8569], ["O", 0.3864, 0.148, 0.7593], ["P", 0.258, 0.518, 0.4613], ["O", 0.7983, 0.76, 0.6853], ["O", 0.2832, 0.6123, 0.9388], ["P", 0.631, 0.671, 0.9471], ["O", 0.2002, 0.7176, 0.6695], ["O", 0.1459, 0.4626, 0.4635], ["O", 0.4981, 0.0208, 0.455], ["O", 0.2622, 0.4729, 0.7552], ["O", 0.005, 0.3615, 0.9636], ["O", 0.6042, 0.6466, 0.4993], ["O", 0.8164, 0.5022, 0.4316], ["O", 0.2294, 0.1397, 0.8046], ["Al", 0.3533, 0.1846, 0.5071], ["O", 0.5547, 0.0121, 0.9317], ["O", 0.2312, 0.1253, 0.4894], ["O", 0.144, 0.7875, 0.5618], ["O", 0.8746, 0.1096, 0.8709], ["O", 0.792, 0.1484, 0.682], ["O", 0.7228, 0.7155, 0.4499], ["O", 0.0065, 0.1119, 0.9283], ["Al", 0.2673, 0.2819, 0.5777], ["O", 0.0052, 0.0695, 0.5445], ["O", 0.1652, 0.1891, 0.5583], ["O", 0.1536, 0.9897, 0.9524], ["O", 0.007, 0.7785, 0.6859], ["O", 0.3241, 0.2473, 0.8606], ["O", 0.9795, 0.8598, 0.5003], ["O", 0.9083, 0.7031, 0.8963], ["O", 0.4886, 0.3258, 0.9681], ["O", 0.6193, 0.0525, 0.7048], ["O", 0.1485, 0.1644, 0.4293], ["Al", 0.7613, 0.2806, 0.666], ["O", 0.362, 0.2178, 0.9273], ["O", 0.7315, 0.9694, 0.9646], ["O", 0.2968, 0.3995, 0.9589], ["O", 0.9407, 0.9201, 0.6091], ["O", 0.5288, 0.7311, 0.9562], ["O", 0.3584, 0.1223, 0.6572], ["O", 0.7054, 0.715, 0.8655], ["O", 0.7501, 0.5102, 0.8702], ["O", 0.1025, 0.0433, 0.6015], ["O", 0.7446, 0.8161, 0.6226], ["Al", 0.3862, 0.4409, 0.5252], ["O", 0.553, 0.2692, 0.7488], ["O", 0.9609, 0.7064, 0.4546], ["O", 0.2054, 0.3598, 0.8115], ["O", 0.5618, 0.5367, 0.4443], ["O", 0.0915, 0.2178, 0.8667], ["O", 0.7618, 0.3151, 0.4543], ["Al", 0.195, 0.2403, 0.8391], ["O", 0.928, 0.2771, 0.8154], ["O", 0.9491, 0.7123, 0.5653], ["O", 0.7377, 0.1085, 0.9191], ["Al", 0.7911, 0.7885, 0.8972], ["O", 0.9825, 0.3578, 0.4233], ["Al", 0.961, 0.9992, 0.5066], ["O", 0.1373, 0.8121, 0.462], ["Al", 0.8708, 0.7959, 0.5964], ["P", 0.5371, 0.1376, 0.4608], ["P", 0.5936, 0.527, 0.4829], ["O", 0.5389, 0.8027, 0.4629], ["Al", 0.3845, 0.4314, 0.6721], ["O", 0.73, 0.4567, 0.8016], ["Al", 0.9778, 0.1942, 0.8912], ["O", 0.8754, 0.3378, 0.6498], ["O", 0.3049, 0.5267, 0.4994], ["P", 0.9766, 0.636, 0.9228], ["O", 0.8934, 0.0784, 0.7906], ["O", 0.9629, 0.9826, 0.9781], ["P", 0.9074, 0.6784, 0.6723], ["O", 0.5186, 0.458, 0.5049], ["O", 0.7127, 0.4823, 0.4887], ["O", 0.9132, 0.6977, 0.6318], ["O", 0.0966, 0.5448, 0.6889], ["O", 0.4283, 0.3742, 0.9042], ["O", 0.3046, 0.316, 0.674]]}, "structure_after_r2scan": {"lattice_angstrom": [[12.272, 0.0, 0.0], [0.0, 12.272, 0.0], [0.0, 0.0, 37.435]], "sites_fractional": [["Ga", 0.9668, 0.9746, 0.4019], ["Ga", 0.2358, 0.2278, 0.3955], ["Ga", 0.9498, 0.4737, 0.4001], ["Ga", 0.25, 0.7634, 0.4248], ["Ga", 0.497, 0.8899, 0.4251], ["Ga", 0.718, 0.2467, 0.4115], ["Ga", 0.4615, 0.4936, 0.4085], ["Ga", 0.8632, 0.7505, 0.4294], ["Sb", 0.1306, 0.3865, 0.3641], ["Sb", 0.3908, 0.1035, 0.3719], ["Sb", 0.129, 0.8689, 0.3722], ["Sb", 0.3662, 0.6435, 0.3694], ["Sb", 0.6045, 0.375, 0.3696], ["Sb", 0.8666, 0.1383, 0.3716], ["Sb", 0.6327, 0.8632, 0.3701], ["Sb", 0.8635, 0.6436, 0.3678], ["Ga", 0.0021, 0.252, 0.3281], ["Ga", 0.251, 0.0002, 0.3296], ["Ga", 0.0051, 0.7543, 0.3279], ["Ga", 0.2614, 0.5097, 0.3267], ["Ga", 0.4904, 0.2402, 0.328], ["Ga", 0.7474, 0.0016, 0.3302], ["Ga", 0.5043, 0.7514, 0.3283], ["Ga", 0.7386, 0.4965, 0.3292], ["Sb", 0.125, 0.125, 0.2868], ["Sb", 0.375, 0.375, 0.2868], ["Sb", 0.125, 0.625, 0.2868], ["Sb", 0.375, 0.875, 0.2868], ["Sb", 0.625, 0.125, 0.2868], ["Sb", 0.875, 0.375, 0.2868], ["Sb", 0.625, 0.625, 0.2868], ["Sb", 0.875, 0.875, 0.2868], ["Ga", 0.0, 0.0, 0.2459], ["Ga", 0.25, 0.25, 0.2459], ["Ga", 0.0, 0.5, 0.2459], ["Ga", 0.25, 0.75, 0.2459], ["Ga", 0.5, 0.0, 0.2459], ["Ga", 0.75, 0.25, 0.2459], ["Ga", 0.5, 0.5, 0.2459], ["Ga", 0.75, 0.75, 0.2459], ["Sb", 0.125, 0.375, 0.2049], ["Sb", 0.375, 0.125, 0.2049], ["Sb", 0.125, 0.875, 0.2049], ["Sb", 0.375, 0.625, 0.2049], ["Sb", 0.625, 0.375, 0.2049], ["Sb", 0.875, 0.125, 0.2049], ["Sb", 0.625, 0.875, 0.2049], ["Sb", 0.875, 0.625, 0.2049], ["Ga", 0.0, 0.25, 0.1639], ["Ga", 0.25, 0.0, 0.1639], ["Ga", 0.0, 0.75, 0.1639], ["Ga", 0.25, 0.5, 0.1639], ["Ga", 0.5, 0.25, 0.1639], ["Ga", 0.75, 0.0, 0.1639], ["Ga", 0.5, 0.75, 0.1639], ["Ga", 0.75, 0.5, 0.1639], ["Sb", 0.125, 0.125, 0.1229], ["Sb", 0.375, 0.375, 0.1229], ["Sb", 0.125, 0.625, 0.1229], ["Sb", 0.375, 0.875, 0.1229], ["Sb", 0.625, 0.125, 0.1229], ["Sb", 0.875, 0.375, 0.1229], ["Sb", 0.625, 0.625, 0.1229], ["Sb", 0.875, 0.875, 0.1229], ["Ga", 0.9999, 0.0025, 0.0814], ["Ga", 0.2657, 0.2357, 0.0814], ["Ga", 0.0102, 0.4889, 0.0827], ["Ga", 0.2526, 0.7461, 0.0806], ["Ga", 0.5041, 0.9995, 0.0795], ["Ga", 0.7445, 0.2553, 0.0842], ["Ga", 0.4984, 0.5024, 0.0802], ["Ga", 0.7509, 0.7435, 0.0816], ["Sb", 0.1596, 0.3859, 0.0445], ["Sb", 0.3651, 0.0999, 0.0354], ["Sb", 0.1201, 0.8661, 0.041], ["Sb", 0.3803, 0.6293, 0.036], ["Sb", 0.6242, 0.3711, 0.0408], ["Sb", 0.8827, 0.1499, 0.0443], ["Sb", 0.6434, 0.8775, 0.0389], ["Sb", 0.8798, 0.6121, 0.0434], ["Ga", 0.0272, 0.2706, 0.0073], ["Ga", 0.2272, 0.8974, 0.9809], ["Ga", 0.0417, 0.6947, 0.0039], ["Ga", 0.247, 0.53, 0.9879], ["Ga", 0.5207, 0.2179, 0.0051], ["Ga", 0.8144, 0.9952, 0.0032], ["Ga", 0.4728, 0.796, 0.9994], ["Ga", 0.7554, 0.4927, 0.0015], ["O", 0.5292, 0.9796, 0.6394], ["O", 0.7842, 0.932, 0.8884], ["O", 0.1704, 0.7627, 0.9628], ["P", 0.644, 0.7413, 0.4781], ["P", 0.733, 0.906, 0.5309], ["O", 0.6554, 0.9826, 0.5496], ["O", 0.1426, 0.8902, 0.6986], ["P", 0.0539, 0.1224, 0.5715], ["P", 0.8323, 0.2042, 0.7953], ["O", 0.3264, 0.2927, 0.5297], ["O", 0.636, 0.2002, 0.5662], ["P", 0.2479, 0.3658, 0.775], ["Al", 0.0347, 0.3662, 0.4658], ["P", 0.4486, 0.2272, 0.7767], ["O", 0.9822, 0.0613, 0.7293], ["O", 0.0858, 0.6716, 0.5117], ["P", 0.0248, 0.9527, 0.6256], ["O", 0.1585, 0.5555, 0.6233], ["O", 0.5015, 0.1999, 0.8786], ["O", 0.4683, 0.3899, 0.705], ["O", 0.2503, 0.6198, 0.4458], ["O", 0.8143, 0.9671, 0.5073], ["Al", 0.5747, 0.0991, 0.5389], ["P", 0.2556, 0.1866, 0.6584], ["P", 0.3724, 0.33, 0.9454], ["P", 0.1714, 0.572, 0.6659], ["P", 0.1131, 0.4752, 0.5937], ["O", 0.4356, 0.0974, 0.5373], ["P", 0.6722, 0.4482, 0.8373], ["O", 0.5959, 0.8036, 0.6699], ["O", 0.4276, 0.7909, 0.6303], ["O", 0.0852, 0.1443, 0.9876], ["O", 0.6316, 0.152, 0.9775], ["P", 0.6429, 0.0589, 0.95], ["O", 0.2119, 0.2594, 0.7515], ["O", 0.9788, 0.1996, 0.5915], ["O", 0.6513, 0.8344, 0.5065], ["P", 0.6618, 0.6006, 0.8758], ["O", 0.0937, 0.6483, 0.9135], ["O", 0.1519, 0.151, 0.6782], ["O", 0.5808, 0.5471, 0.8484], ["P", 0.2125, 0.6982, 0.9294], ["O", 0.9459, 0.5177, 0.9224], ["P", 0.7183, 0.0249, 0.6981], ["O", 0.0382, 0.0509, 0.4713], ["Al", 0.473, 0.0527, 0.6777], ["O", 0.44, 0.183, 0.4678], ["O", 0.5022, 0.1857, 0.8093], ["P", 0.4804, 0.8696, 0.6536], ["P", 0.1052, 0.8023, 0.6733], ["P", 0.81, 0.4185, 0.4649], ["O", 0.2632, 0.7606, 0.9009], ["P", 0.6722, 0.2851, 0.5923], ["O", 0.6201, 0.1357, 0.4954], ["O", 0.0032, 0.0077, 0.6608], ["O", 0.6626, 0.3223, 0.7008], ["O", 0.4499, 0.4424, 0.634], ["O", 0.7884, 0.825, 0.5548], ["O", 0.1058, 0.8539, 0.6343], ["O", 0.1992, 0.3928, 0.5845], ["O", 0.378, 0.3296, 0.7831], ["P", 0.4612, 0.3951, 0.5967], ["O", 0.407, 0.2847, 0.5945], ["P", 0.7143, 0.8147, 0.6589], ["O", 0.3427, 0.4372, 0.4371], ["P", 0.1271, 0.141, 0.4694], ["O", 0.6615, 0.2463, 0.6307], ["Al", 0.0995, 0.0352, 0.7001], ["O", 0.9498, 0.6912, 0.9616], ["O", 0.715, 0.1993, 0.8056], ["P", 0.9108, 0.4025, 0.9406], ["O", 0.6641, 0.5984, 0.9791], ["P", 0.7617, 0.0554, 0.8842], ["P", 0.8789, 0.0817, 0.7485], ["O", 0.0056, 0.4255, 0.6044], ["O", 0.2848, 0.5324, 0.6748], ["O", 0.5088, 0.1959, 0.6859], ["O", 0.1918, 0.0567, 0.7406], ["O", 0.7861, 0.3292, 0.5845], ["O", 0.9045, 0.3225, 0.9095], ["O", 0.1073, 0.5647, 0.9974], ["P", 0.5444, 0.2929, 0.7072], ["P", 0.0432, 0.0555, 0.9619], ["P", 0.0735, 0.6818, 0.5543], ["O", 0.7556, 0.9323, 0.6722], ["O", 0.4269, 0.9123, 0.6881], ["O", 0.5893, 0.3857, 0.5888], ["P", 0.395, 0.2474, 0.8892], ["O", 0.6329, 0.3416, 0.8528], ["P", 0.0571, 0.7605, 0.4821], ["O", 0.418, 0.471, 0.5679], ["Al", 0.6091, 0.1984, 0.8428], ["O", 0.3553, 0.8632, 0.4272], ["Al", 0.9119, 0.316, 0.6099], ["O", 0.606, 0.1597, 0.4286], ["O", 0.8794, 0.8968, 0.4302], ["O", 0.7871, 0.0028, 0.7342], ["O", 0.8006, 0.4255, 0.9579], ["O", 0.9123, 0.4121, 0.4884], ["O", 0.0946, 0.5508, 0.561], ["O", 0.2332, 0.1956, 0.6187], ["O", 0.8364, 0.2028, 0.7498], ["O", 0.0777, 0.245, 0.4854], ["O", 0.372, 0.8894, 0.9835], ["O", 0.721, 0.7524, 0.9381], ["O", 0.6148, 0.593, 0.9141], ["P", 0.2367, 0.1397, 0.765], ["O", 0.6679, 0.0744, 0.8583], ["O", 0.37, 0.1374, 0.7606], ["P", 0.2622, 0.5058, 0.4604], ["O", 0.7836, 0.7352, 0.6816], ["O", 0.2728, 0.5969, 0.9431], ["P", 0.6316, 0.6742, 0.9496], ["O", 0.1855, 0.7049, 0.6691], ["O", 0.1506, 0.4494, 0.4621], ["O", 0.5257, 0.9972, 0.4585], ["O", 0.2454, 0.4644, 0.7542], ["O", 0.9949, 0.3657, 0.9676], ["O", 0.6059, 0.635, 0.5006], ["O", 0.8213, 0.4962, 0.4337], ["O", 0.209, 0.133, 0.804], ["Al", 0.3564, 0.1646, 0.5066], ["O", 0.5452, 0.0173, 0.9325], ["O", 0.2309, 0.1115, 0.4895], ["O", 0.1561, 0.7497, 0.571], ["O", 0.8621, 0.1175, 0.8718], ["O", 0.7668, 0.1269, 0.6832], ["O", 0.7547, 0.716, 0.4633], ["O", 0.9948, 0.1113, 0.9291], ["Al", 0.2669, 0.2613, 0.5767], ["O", 0.9927, 0.0602, 0.5429], ["O", 0.1568, 0.1751, 0.558], ["O", 0.1429, 0.9871, 0.9515], ["O", 0.9907, 0.7631, 0.6834], ["O", 0.3094, 0.24, 0.8608], ["O", 0.0003, 0.8501, 0.5034], ["O", 0.9034, 0.7062, 0.8978], ["O", 0.4708, 0.3227, 0.9687], ["O", 0.6014, 0.0227, 0.7077], ["O", 0.1506, 0.1562, 0.4294], ["Al", 0.7498, 0.2622, 0.6678], ["O", 0.3484, 0.2098, 0.9274], ["O", 0.7212, 0.9722, 0.9654], ["O", 0.275, 0.3856, 0.9602], ["O", 0.9289, 0.9053, 0.6065], ["O", 0.5238, 0.7278, 0.9555], ["O", 0.3406, 0.0998, 0.6664], ["O", 0.702, 0.7136, 0.8678], ["O", 0.7495, 0.5077, 0.8684], ["O", 0.0904, 0.0284, 0.5999], ["O", 0.7372, 0.8058, 0.62], ["Al", 0.3882, 0.4236, 0.5242], ["O", 0.5381, 0.2543, 0.7489], ["O", 0.9826, 0.6986, 0.4564], ["O", 0.1926, 0.3524, 0.8107], ["O", 0.5696, 0.5217, 0.4458], ["O", 0.0759, 0.2185, 0.8664], ["O", 0.764, 0.3072, 0.4552], ["Al", 0.1807, 0.2349, 0.8392], ["O", 0.9124, 0.2766, 0.8109], ["O", 0.9543, 0.7015, 0.5632], ["O", 0.7288, 0.112, 0.9203], ["Al", 0.7866, 0.7925, 0.8988], ["O", 0.981, 0.3499, 0.4236], ["Al", 0.9583, 0.9846, 0.5042], ["O", 0.1575, 0.8051, 0.4642], ["Al", 0.8646, 0.7786, 0.5928], ["P", 0.5483, 0.1193, 0.4623], ["P", 0.5989, 0.5141, 0.4846], ["O", 0.5544, 0.7667, 0.4527], ["Al", 0.3682, 0.4172, 0.6719], ["O", 0.7085, 0.4558, 0.8006], ["Al", 0.9665, 0.1977, 0.8932], ["O", 0.8699, 0.3094, 0.653], ["O", 0.3082, 0.5095, 0.4987], ["P", 0.9736, 0.6444, 0.9254], ["O", 0.8795, 0.0723, 0.7902], ["O", 0.9542, 0.9822, 0.9789], ["P", 0.8964, 0.6593, 0.6687], ["O", 0.5237, 0.4447, 0.5067], ["O", 0.7182, 0.4715, 0.491], ["O", 0.9032, 0.6817, 0.6285], ["O", 0.0754, 0.5344, 0.685], ["O", 0.4073, 0.3697, 0.9051], ["O", 0.2891, 0.3004, 0.6722]]}, "definitions": "The barrier for holes is the channel's valence edge less the insulator's, and that for electrons is the insulator's conduction edge less the channel's. By our own rule, the glass's valence edge passes over one filled level for every 20 anions, which in oxides usually puts it 0.2 to 0.7 eV under the highest, and with nitrogen can put it further. Its conduction edge passes over up to as many empty levels that are spread over fewer than ten atoms.", "run_times": ["r²SCAN and HSE06 on the channel's crystal in our DFT code (8 atoms): 64 s on 16 vCPUs (AMD EPYC).", "melt, quench and vibrations of the glass with PET-MAD, 6 runs (115 atoms): 2,138 to 3,183 s each on 4 vCPUs (AMD EPYC).", "r²SCAN relaxation of the glass in our DFT code, 6 runs (115 atoms): 130 to 1,609 s each on 16 vCPUs (AMD EPYC, Intel Xeon).", "levels of the glass in our DFT code, once with HSE06 and twice with dielectric-dependent PBE0, 6 runs (115 atoms): 221 to 770 s each on 16 vCPUs (AMD EPYC, Intel Xeon).", "melt and quench of the insulator on the channel with PET-MAD, 10 runs (273 atoms): 757 to 1,792 s each on 16 vCPUs (AMD EPYC, Intel Xeon).", "r²SCAN relaxation of the stack in our DFT code, 10 runs (273 atoms): 435 to 1,713 s each on 16 vCPUs (AMD EPYC, Intel Xeon)."]}